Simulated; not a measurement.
{"material": "amorphous Sn₇₈Si₂₂ oxide", "nominal_atomic_percent": {"O": 66.67, "Si": 7.33, "Sn": 26.0}, "how_its_cells_were_made": "The learned potential PET-MAD-S 1.6 cooled 6 melts of about 100 atoms (starting temperature 3100 to 3900 K) at 69 to 86 K/ps, with its pressure corrected to DFT's, to 45% of their starting temperature, and then to 300 K in a few ps. VASP, in r²SCAN+rVV10 without spin, then relaxed each glass's atoms and volume at 0 K. Springs kept the hot anions from pairing. So fast a quench leaves more disorder than a real glass has, and the composition may really crystallise or unmix.", "cell": "Number 6 of 6. One cell's values scatter about the glass's.", "atoms_in_the_cell": {"O": 66, "Si": 7, "Sn": 26}, "structure": {"method": "A learned potential's quench, last relaxed in r²SCAN+rVV10 by our DFT code.", "cubic_cell_side_angstrom": 10.888, "positions_angstrom": {"O": [[1.52, 4.85, 4.41], [7.63, 2.9, 9.21], [5.66, 4.8, 2.6], [8.11, 6.02, 0.95], [1.22, 1.74, 5.99], [4.96, 7.3, 0.16], [1.09, 10.18, 6.76], [1.04, 5.01, 10.74], [3.12, 6.34, 9.15], [3.08, 0.31, 8.39], [4.08, 4.48, 4.88], [6.6, 7.58, 2.62], [1.51, 7.66, 3.88], [0.01, 8.94, 1.19], [5.14, 5.34, 7.92], [5.25, 2.49, 3.19], [5.41, 1.97, 5.65], [3.9, 9.92, 10.56], [7.15, 4.12, 6.53], [7.75, 3.17, 3.9], [6.64, 0.07, 4.61], [4.65, 7.62, 4.37], [2.89, 1.5, 4.08], [4.92, 0.15, 1.98], [9.74, 3.41, 5.71], [7.15, 6.31, 9.18], [6.16, 4.59, 0.02], [9.92, 6.91, 10.11], [9.59, 9.43, 8.68], [10.66, 6.9, 5.99], [0.75, 10.77, 9.57], [5.81, 1.13, 9.72], [2.86, 3.34, 7.09], [1.07, 8.11, 8.21], [3.57, 10.1, 5.08], [1.46, 3.02, 1.68], [9.29, 4.62, 8.5], [8.45, 0.54, 9.96], [10.46, 2.21, 8.21], [9.61, 9.87, 5.63], [6.61, 5.9, 4.88], [2.91, 9.5, 2.16], [1.08, 5.13, 8.11], [1.63, 2.49, 9.84], [5.71, 7.61, 7.09], [8.48, 7.45, 7.3], [10.12, 2.1, 3.38], [9.92, 4.63, 3.36], [8.82, 10.7, 2.75], [6.3, 8.87, 9.29], [3.03, 6.79, 6.16], [7.13, 2.15, 0.82], [9.68, 3.74, 0.15], [3.8, 3.11, 0.41], [8.43, 8.93, 0.22], [0.2, 6.36, 1.98], [3.85, 8.79, 8.22], [9.3, 7.75, 3.32], [3.13, 6.41, 2.18], [7.8, 1.25, 6.81], [7.02, 8.42, 5.03], [10.48, 0.85, 1.08], [0.51, 10.68, 3.43], [1.96, 8.01, 10.69], [5.61, 10.53, 6.96], [2.56, 0.84, 0.85]], "Si": [[6.25, 7.34, 4.15], [7.29, 1.59, 10.19], [2.36, 2.39, 0.46], [6.45, 0.78, 6.12], [10.23, 0.64, 2.65], [3.61, 10.54, 1.17], [9.32, 3.27, 4.17]], "Sn": [[6.05, 6.23, 1.29], [2.23, 9.46, 9.28], [9.45, 7.53, 1.24], [5.09, 10.44, 8.9], [0.13, 3.8, 9.33], [8.19, 8.12, 9.21], [6.03, 3.84, 4.58], [7.0, 6.06, 6.98], [10.75, 6.47, 4.13], [9.95, 10.35, 10.65], [8.41, 9.48, 4.19], [8.06, 4.71, 10.18], [3.15, 5.22, 7.53], [3.08, 6.21, 4.15], [10.39, 8.64, 6.96], [8.65, 2.97, 7.34], [0.09, 4.38, 1.56], [4.79, 0.69, 3.89], [4.23, 8.55, 6.2], [5.52, 3.14, 1.33], [1.81, 7.93, 1.82], [1.03, 6.62, 9.53], [1.31, 1.17, 8.0], [2.44, 3.17, 5.16], [5.04, 7.1, 9.11], [1.64, 0.02, 4.97]]}}, "density": {"method": "The volume that VASP's r²SCAN+rVV10 gave after the learned potential's quench.", "known_error": "It was 4% from the measured density (root mean square) in 45 oxide glasses and dense films.", "g_per_cm3": 5.58}, "thermal_conductivity": {"method": "Calculated by the harmonic theory of Allen and Feldman, in r²SCAN+rVV10 without spin, by our plane-wave PAW DFT code. That relaxed the cell's atoms again at its volume, to 0.003 eV/Å, and found its force constants by perturbation theory, at 500 eV and Γ. They were interpolated to 4×4×4 wavevectors, with the long-ranged forces of the Born charges. A mode's diffusivity sums its couplings to the others by the heat flux, and we gave that sum's delta function a Gaussian's standard deviation of 1.2 meV, which is four spacings of the lower half of the modes. The modes have Bose–Einstein statistics, and the structure is frozen at every temperature. Anharmonicity, the long free paths of sound waves, any electrons' heat and a film's interfaces are left out.", "known_error": "It usually reads low, and it failed its check on films. For about 55 bulk oxide glasses at room temperature, it gave a median 0.8 of the measured value, and 0.65 to 1.1 for eight in ten. About a quarter of those were measured as diffusivities, which we multiplied by our own heat capacities. For 19 oxide and nitride films the median was 0.8 too, but that range was 0.5 to 1.6, and it predicted the changes between one laboratory's films no better than assuming none. In–Zn and In–Ga–Zn oxides read 0.45 to 0.75, and no oxide of Hf or Zr could be checked. Other temperatures are nearly unchecked, and the cold values can be much lower still, as Si₃N₄'s was at 100 K.", "at_300_k_w_per_m_k": 0.62, "along_x_y_and_z_at_300_k_w_per_m_k": [0.588, 0.641, 0.631], "by_temperature_w_per_m_k": {"100 K": 0.34, "150 K": 0.45, "200 K": 0.527, "250 K": 0.582, "300 K": 0.62, "400 K": 0.668, "500 K": 0.695, "600 K": 0.711}}, "dielectric_response": {"method": "Perturbation theory in r²SCAN+rVV10 by our DFT code, on a shifted 2×2×2 mesh, with the ions' part from the harmonic modes at Γ. One soft mode can dominate that part in a cell.", "known_error": "These weren't themselves checked against measurements. In 356 oxide cells both constants were a median 2% above those of a method in VASP, whose static constant erred by about 25% against measured oxides. That one was 1.6 to 1.8 times too high for five of nine films with much La or Zr, and only 0.4 to 0.6 of the four highest measured constants, those of Nb₂O₅, SrTa₂O₆, LaLuO₃ and a bismuth borate.", "electronic_dielectric_constant": 3.74, "static_dielectric_constant": 11.6, "mean_born_charges_e": {"O": -1.95, "Si": 3.44, "Sn": 4.02}}, "run_times": ["r²SCAN+rVV10 relaxation, perturbation theory with a field and Allen–Feldman sums in our DFT code (99 atoms): 605 s on 16 vCPUs (AMD EPYC)."]}